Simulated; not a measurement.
{"formula": "C16H13FO3S", "space_group": "P-1", "property": "band gap", "method": {"name": "HSE06, without phonons or spin–orbit coupling, but for the values that name the coupling", "program": "dft", "known_error": "In our tests on crystals of molecules or rare-gas atoms, HSE06's gap was 2 to 4.6 eV narrower than our G₀W₀'s and 3.8 narrower than one measured band gap, though 0.3 above one edge of absorption."}, "notes": ["Coordinates of k are in the reciprocal axes of the conventional cell."], "caution": "The crystal's structure or ground state is in some doubt; see the notes after the results.", "values": {"band_gap_eV": 4.25, "gap_type": "indirect", "valence_top_at": "zone-boundary point k = (0.5, 0.5, 0)", "conduction_bottom_at": "zone-boundary point k = (0, 0.5, 0.5)", "least_direct_gap_eV": 4.31, "least_direct_gap_at": "zone-boundary point k = (0.5, 0.5, 0)", "band_gap_with_spin_orbit_eV": 4.25}, "structure": {"cell": {"a": 7.223, "b": 9.34, "c": 10.127, "alpha": 85.48, "beta": 76.45, "gamma": 82.39}, "sites": [["C", "2i", 0.0209, 0.0484, 0.3159], ["C", "2i", 0.0313, 0.1504, 0.8583], ["C", "2i", 0.1367, 0.9153, 0.1099], ["C", "2i", 0.1465, 0.0182, 0.6516], ["C", "2i", 0.1605, 0.0149, 0.199], ["C", "2i", 0.1692, 0.1175, 0.7403], ["C", "2i", 0.1913, 0.6268, 0.3766], ["C", "2i", 0.2208, 0.5362, 0.8465], ["C", "2i", 0.2266, 0.5511, 0.4925], ["C", "2i", 0.2266, 0.5481, 0.2607], ["C", "2i", 0.2488, 0.498, 0.7043], ["C", "2i", 0.2867, 0.8794, -0.016], ["C", "2i", 0.2967, 0.4041, 0.498], ["C", "2i", 0.3114, 0.3729, 0.6369], ["C", "2i", 0.2939, 0.4017, 0.2664], ["C", "2i", 0.3329, 0.3252, 0.3812], ["H", "2i", 0.0415, 0.1278, 0.382], ["H", "2i", 0.058, 0.2242, 0.9275], ["H", "2i", 0.071, 0.5798, 0.8849], ["H", "2i", 0.1419, 0.7414, 0.3752], ["H", "2i", 0.2052, 0.5996, 0.165], ["H", "2i", 0.2213, 0.8585, 0.9016], ["H", "2i", 0.2582, 0.9913, 0.5622], ["H", "2i", 0.2598, 0.4423, 0.9092], ["H", "2i", 0.29, 0.0677, 0.175], ["H", "2i", 0.3092, 0.6206, 0.8526], ["H", "2i", 0.374, 0.9677, 0.9503], ["H", "2i", 0.383, 0.7839, 0.0038], ["H", "2i", 0.3896, 0.2118, 0.3794], ["O", "2i", 0.1991, 0.6071, 0.6176], ["O", "2i", 0.4243, 0.2227, 0.8353], ["O", "2i", 0.4792, 0.8727, 0.3977], ["S", "2i", 0.3797, 0.2036, 0.7065], ["F", "2i", 0.3253, 0.3308, 0.1499]], "relaxed_in": "r²SCAN+rVV10", "starting_structure": "a measured one from the Crystallography Open Database"}, "ground_state": {"method": "r²SCAN+rVV10", "program": "dft", "energy_above_hull_meV_per_atom": 232, "band_gap_eV": 3.51, "magnetic_order": "none"}, "notes_on_the_results": {"notes": ["Spin–orbit coupling doesn't change the gap in r²SCAN on this structure, and so is taken not to change HSE06's.", "The remaining notes are on the crystal's structure and ground state.", "The crystal's relaxation moved far from the starting structure.", "Its volume ends 7% smaller and its cell's c ends 10% shorter than in the measured structure from which it began. The calculation leaves out thermal and zero-point expansion."]}, "run_times": {"this_property": ["HSE06 single point with band energies (68 atoms, 12 k-points, bands at 6 k-points): 40 s on 32 vCPUs (Intel Xeon).", "r²SCAN single point, 2 runs (68 atoms): 6 s (18 k-points) and 15 s (60 k-points) on 16 vCPUs (AMD EPYC).", "r²SCAN single point with band energies, 3 runs (68 atoms, 18 k-points): from 12 s (bands at 15 k-points) to 45 s (bands at 59 k-points) on 16 vCPUs (AMD EPYC), summing to 89 s.", "r²SCAN+SOC single point with band energies (68 atoms, 18 k-points, with a search for the band edges over many further k-points): 27 s on 16 vCPUs (AMD EPYC).", "Together these used 58 vCPU-minutes.", "Of these, the runs added for a study of the band edges with spin–orbit coupling (methods run: r²SCAN, r²SCAN+SOC) used 37 vCPU-minutes.", "A calculation may also rest on runs that weren't added for it."]}}